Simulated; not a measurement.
{"formula": "Cs3KMn2Br9", "space_group": "P-3m1", "property": "orbital make-up of the electronic states", "method": {"name": "r²SCAN+U+rVV10 (U = 1.7 eV on Mn), with Löwdin's projections of the states", "program": "our DFT code", "known_error": "In our tests on eleven compounds of Cr to Ni, VASP's U, which acts on other orbitals than our DFT code's, gave the d states 1 to 9 points more of the valence edge, in one made the lowest empty state another band's, and moved the d states' centre up by up to 0.4 eV and the anion's p down by up to 0.6 in the five where those were compared, while another choice of orbitals often changes a share by 10 to 60% of itself."}, "notes": ["Our DFT code projects the states on free atoms' orbitals, made orthogonal by Löwdin's method, and our own script averages over energy, so counts and shares are approximate.", "A shell's centre is the mean energy of the middle 80% of its filled states, over all its element's atoms, and its marks are the means around their 10% and 90% points. Its count includes its share of the bonds, so a formally empty shell has one too.", "Energies are from the Fermi level, and states are counted down to −12 eV, or −17 for Cs 5p, K 3p and Br 4p. A shell may have gaps between its marks, so its centre is a mean and needn't be a level. Weight in a distant band can pull a mark far out, and the centre too.", "The U lowers the filled states of the shell that it acts on and raises the empty ones, so these figures depend on its size.", "Densities of states are of both spins, and are converged to about 5%, except beside narrow peaks and in dips. Those at the Fermi level are averaged over about 0.1 eV, so beside a steep edge they take in its tail.", "The empty d shells of Cs and K aren't projected on, though those of Ca, Sr and Ba are. So the other atoms' figures take in part of that weight, and can read up to about a fifth higher than they would beside one of those three.", "The rest of the states lies in shells that aren't named, such as most elements' outer s, or in no orbital, as between the atoms. Most metals' empty p shells aren't projected on, so their neighbours' counts and shares take in part of that weight.", "These states are calculated without spin–orbit coupling, which would split Br 4p and Cs 5p.", "The remaining notes are on the crystal's structure and ground state.", "r²SCAN+U+rVV10 can choose the wrong magnetic order, or give one to a crystal that really has none."], "caution": "The crystal's structure or ground state is in some doubt; see the notes after the results.", "values": {"filled_shells": {"Cs 5p": {"electrons_per_atom": 6.0, "centre_eV": -7.15, "lower_mark_eV": -7.3, "upper_mark_eV": -6.9}, "K 3p": {"electrons_per_atom": 6.0, "centre_eV": -12.35, "lower_mark_eV": -12.8, "upper_mark_eV": -12.3}, "Mn 3d": {"electrons_per_atom": 5.2, "centre_eV": -3.86, "lower_mark_eV": -4.6, "upper_mark_eV": -1.6}, "Br 4p": {"electrons_per_atom": 5.6, "centre_eV": -1.8, "lower_mark_eV": -3.6, "upper_mark_eV": -0.8}}, "states_at_the_fermi_level_per_eV_per_atom": 0.17, "mean_states_per_eV_per_atom_in_ranges_from_the_fermi_level": {"−1.5 to 0 eV": 1.07, "−0.3 to 0 eV": 0.1, "0 to 0.3 eV": 0.22, "0 to 1.5 eV": 0.044}, "shares_at_the_fermi_level_percent": {"Br 4p": 73, "Mn 3d": 24, "the rest": 2}, "states_at_the_fermi_level_per_eV_per_atom_of_its_element": {"Mn 3d": 0.31, "Br 4p": 0.21}}, "structure": {"cell": {"a": 7.716, "c": 9.794}, "sites": [["Cs", "1a", 0, 0, 0], ["Cs", "2d", "1/3", "2/3", 0.3328], ["K", "1b", 0, 0, 0.5], ["Mn", "2d", "1/3", "2/3", 0.8424], ["Br", "3e", 0.5, 0, 0], ["Br", "6i", 0.1755, 0.8245, 0.6961]], "relaxed_in": "r²SCAN+U+rVV10 (U = 1.7 eV on Mn)", "starting_structure": "a calculated one from the Alexandria database"}, "ground_state": {"method": "r²SCAN+U+rVV10", "program": "our DFT code", "energy_above_hull_meV_per_atom": 43, "magnetic_order": "ferromagnetic", "kind_of_order_is_decided_in_this_method": false}, "notes_on_the_results": {"notes": ["Within 1.5 eV of the Fermi level the density of states, per eV and atom and averaged over about 0.1 eV, is highest (1.85) at −1.40 eV. It stays above half of that from −2.43 to −0.58 eV, which reaches beyond those 1.5 eV. Within 1.5 eV of the Fermi level it is lowest (0.000) at the upper end of that range.", "The remaining notes are on the crystal's structure and ground state.", "The magnetic order is undecided, since the lowest states are too close to rank with confidence.", "The electrons with a U may settle in several states, and this is the lowest that a search found in this cell.", "The ground state's Fermi level lies about 0.2 eV below a gap of about 3.1 eV, with 1 hole between them for every 15 atoms.", "The crystal comes out as a metal with its U, which suits insulators: a U favours moments, and an order of charges or orbitals that would open a gap can be missed."]}, "run_times": {"this_property": ["Our DFT code, r²SCAN+U+rVV10 single point with density of states (15 atoms, 144 k-points, 700-point k-mesh for the density of states, spin-polarised): 91 s on 16 vCPUs (Intel Xeon)."]}}